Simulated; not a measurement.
{"property": "adsorption energy", "adsorbate": "Hacac", "adsorbate_name": "acetylacetone (enol)", "adsorbate_formula": "C5H8O2", "surface": "bare monoclinic ZrO₂(-111)", "series": ["Adsorption of the β-diketones on bare monoclinic ZrO₂(-111), changing the end groups", "Adsorption of Hacac on bare oxides, changing the oxide", "Adsorption of Hacac on monoclinic ZrO₂(-111), changing how the surface is ended"], "definition": "The energy of the slab with one adsorbate, less those of the relaxed clean slab and the free adsorbate, so that a negative one means binding. It has no zero-point, thermal or spin–orbit term.", "method": "Plane-wave PAW DFT, with a dipole correction and Gaussian smearing of 0.01 eV, extrapolated to none. r²SCAN+rVV10 relaxed the slabs at a cutoff of 570 eV with the Γ point. rev-vdW-DF2, RPBE-D3, HSE06-D3 and ωB97M-V are self-consistent single points on those structures, at 510 eV (570 for ωB97M-V). D3 is the dftd3 library's, with zero damping for RPBE and Becke–Johnson damping for HSE06. The free adsorbate is in a box, at Γ, relaxed from a conformer that the learned potential OrbMol chose. The DFT code's cutoffs are the middle of a smooth edge, and its single points have its search for lower electronic states. The slab's runs have no spin, and that with the adsorbate was tested for a magnetic state.", "slab": "The slab was cut from the bulk crystal, with 3 trilayers, of which the lowest is held. Its back is bare and relaxed. Its cell has 72 O and 36 Zr, and one adsorbate on one side, which is 0.75 per nm².", "search": "The learned potential PET-MAD with D3 and another learned potential proposed poses from 240 starts and 48 further moves. DFT took a few steps in 13 trials, and went on to relax 7. The search was for the whole molecule, and didn't look for its reactions, whose products may lie much lower. Starts were put in contact, so a barrier may lie between the gas and a structure here.", "known_errors": "Against 25 measured energies of small molecules on bare MgO, TiO₂ and ZnO, r²SCAN+rVV10 passed our check. It missed them by 0.12 eV on average (20% of their mean), always binding too strongly, and changes between like cases by 0.08 eV (23%). The other methods' errors in the energies were 9% in rev-vdW-DF2, 17% in RPBE-D3, 24% in HSE06-D3 and 19% in ωB97M-V. In 76 adsorptions of molecules on silicon and, less often, its oxide and nitride, mostly weak ones, the mean differences from our values corrected to CCSD(T) were 8% (0.05 eV) for r²SCAN+rVV10, 10% for rev-vdW-DF2, 12% for ωB97M-V, 15% for RPBE-D3 and 17% for HSE06-D3. In 70 random cases, two searches that were at least as thorough as this one differed by over 0.05 eV in five (by up to 1.2 eV, or about 50%), and in a sixth only one of them found a minimum with the molecule whole. So a lower structure is missed in a few per cent or more. In 25 cases, 1.3 to 2 times the area moved the energy by 0.02 eV on average (1%), and 0.19 at most. In 27 cases on nine crystalline faces, a slab half as thick again moved it by 0.01 eV on average (1%) and 0.08 at most, but on rutile TiO₂(110) the thickness moved it by up to 0.3 eV (12%).", "lower_product_from_another_start": {"about": "So in r²SCAN+rVV10 the whole adsorbate is at best metastable. The barrier to this wasn't calculated and may be high, and other products may lie lower.", "binding": "It is split into C5H7O2 (bonded to the surface's Zr) and H (bonded to the surface's O). Within the adsorbate 1 O–H bond opened.", "energy_from_the_same_zero_eV": {"r²SCAN+rVV10": -2.66, "rev-vdW-DF2": -2.28, "RPBE-D3": -2.06, "HSE06-D3": -2.73, "ωB97M-V": -2.88}}, "in_r²SCAN+rVV10": {"geometry": {"about": "A bond here is a distance within 0.4 Å of the sum of two covalent radii, or 0.3 Å with H.", "binding": "2 of its O are each bonded to 1 Zr of the surface; 1 of its C is bonded to 1 O of the surface.", "bonds_to_the_surface": {"adsorbate O (which had bonds to 1 C) to surface Zr (which had bonds to 6 O)": {"ang": [2.07], "bond_index_ICOBI": [0.66]}, "adsorbate C (which had bonds to 2 C and 1 O) to surface O (which had bonds to 2 Zr)": {"ang": [1.41], "bond_index_ICOBI": [0.92]}, "adsorbate O (which had bonds to 1 C and 1 H) to surface Zr (which had bonds to 6 O)": {"ang": [2.42], "bond_index_ICOBI": [0.29]}}, "height_of_its_lowest_O_over_the_outermost_O_ang": 1.01, "its_most_changed_bonds_free_and_adsorbed_ang": {"C–O": [[1.312, 1.469], [1.254, 1.324]], "C–C": [[1.376, 1.497], [1.426, 1.354], [1.486, 1.514], [1.501, 1.499]], "O–H": [[1.036, 0.979]]}, "largest_move_in_the_slab_but_for_H_ang": {"Zr": 0.2}, "shortest_distance_to_its_periodic_images_ang": 7.01}, "parts_of_the_energy_eV": {"straining_the_slab": 1.49, "straining_the_adsorbate": 2.54, "joining_the_two_in_those_shapes": -5.73}, "rVV10's_term_within_the_whole_eV": -0.53, "bader_charges_e": {"net_on_the_adsorbate's_atoms": -0.11, "at_its_closest_bonds_before_and_after": {"adsorbate O (which had bonds to 1 C)": [-1.2, -1.27], "adsorbate C (which had bonds to 2 C and 1 O)": [0.68, 0.95], "surface O (which had bonds to 2 Zr)": [-1.21, -1.25], "adsorbate O (which had bonds to 1 C and 1 H)": [-1.2, -1.15]}}, "dipole_of_the_free_adsorbate_debye": 3.12, "shift_of_the_vacuum_level_on_adsorption_eV": -0.21, "other_relaxed_structures": [{"binding": "2 of its O are each bonded to 1 Zr of the surface.", "closest_bonds": ["adsorbate O (which had bonds to 1 C) to surface Zr (which had bonds to 6 O), 2.35 Å", "adsorbate O (which had bonds to 1 C and 1 H) to surface Zr (which had bonds to 6 O), 2.47 Å"], "energy_from_the_same_zero_eV": -1.67}, {"binding": "1 of its O is bonded to 1 Zr of the surface; 1 of its C is bonded to 1 O of the surface; 1 of its C is bonded to 1 Zr of the surface. Within the adsorbate 1 O–H bond opened and 1 O–H bond formed.", "closest_bonds": ["adsorbate O (which had bonds to 1 C and 1 H) to surface Zr (which had bonds to 6 O), 2.13 Å", "adsorbate C (which had bonds to 2 C and 1 O) to surface O (which had bonds to 2 Zr), 1.45 Å"], "energy_from_the_same_zero_eV": -1.53}], "structure": {"about": "In Å, from the slab's nearest atom, with z along the outward normal.", "cell_ang": [[11.97, 0.0, 0.0], [-4.981, 11.115, 0.0], [0.0, 0.0, 30.0]], "adsorbate": ["C -0.33 -3.91 2.39", "C -0.70 -2.61 1.75", "O -1.79 -2.65 1.00", "C 0.02 -1.48 1.94", "C -0.28 -0.12 1.38", "C 0.45 0.97 2.13", "O -1.70 0.23 1.42", "H -0.25 -4.70 1.64", "H -1.13 -4.22 3.07", "H 0.60 -3.85 2.95", "H 0.88 -1.53 2.60", "H 0.21 0.93 3.19", "H 1.53 0.83 2.01", "H 0.17 1.94 1.73", "H -2.18 -0.61 1.28"], "nearest_atoms_of_the_slab": ["O 0.00 0.00 0.00", "Zr -2.30 -3.04 -0.96", "O -2.98 -0.87 -0.61", "Zr -1.80 0.95 -0.90", "O -1.04 -4.83 -0.93", "O -0.40 2.57 -0.88", "O -0.25 -2.47 -1.30", "O -3.52 -4.68 -0.46", "O -0.85 -7.40 -0.02", "O 2.80 -0.91 -0.47", "Zr 0.85 -4.29 -1.46", "Zr 1.03 -0.90 -1.59", "O -2.85 2.82 -0.47", "Zr 1.52 3.10 -1.44", "O 3.38 2.70 -0.54", "O 2.73 -4.70 -0.56", "Zr -2.37 -6.50 -0.91", "Zr -4.82 -0.57 -1.47", "O -4.35 -2.61 -1.89", "O -0.75 0.15 -2.45"]}}, "orbital_levels_from_the_vacuum_eV": {"about": "A thin slab's edges differ from a thick crystal's, and may be those of either face. An empty level within 1.2 eV of the vacuum is left out.", "r²SCAN+rVV10": {"clean_slab_over_the_whole_zone": {"highest_filled": -6.85, "lowest_empty": -2.74}, "free_adsorbate": {"highest_filled": -6.14, "lowest_empty": -2.11}, "with_the_adsorbate_on_the_mesh": {"highest_filled": -5.65, "lowest_empty": -2.51, "shares_of_those_on_the_adsorbate": [0.88, 0.0]}}, "HSE06": {"clean_slab_over_the_whole_zone": {"highest_filled": -7.54, "lowest_empty": -2.34}, "free_adsorbate": {"highest_filled": -6.67, "lowest_empty": -1.78}, "with_the_adsorbate_on_the_mesh": {"highest_filled": -6.14, "lowest_empty": -2.13, "shares_of_those_on_the_adsorbate": [0.9, 0.0]}}}, "runs_below": "They are those on the slab with its adsorbate, and any that ran out of memory. The references' had like inputs, and are left out with their warnings. The first steps were stopped after six on purpose, which the DFT code can call a failure.", "run_times": ["relaxations with a learned potential, and not DFT (123 atoms): 45 s on one shared H100.", "search for poses with the learned potential PET-MAD-S 1.6.0 and D3 (123 atoms): 1,209 s on 16 vCPUs (Intel Xeon).", "r²SCAN+rVV10 first steps from several poses in the DFT code, 4 runs (123 atoms): 246 to 644 s each on 8 vCPUs (AMD EPYC).", "r²SCAN+rVV10 relaxation, 7 runs (123 atoms): 108 to 357 s each on 8 vCPUs (AMD EPYC).", "r²SCAN+rVV10 single point, 4 runs (123 atoms): 261 to 561 s each on 8 vCPUs (AMD EPYC).", "rev-vdW-DF2 and RPBE single points, 2 runs (123 atoms): 62 to 79 s each on 8 vCPUs (AMD EPYC).", "HSE06 single point, 2 runs (123 atoms): 19 to 21 s each on one H200.", "ωB97M-V single point, 2 runs (123 atoms): 29 to 35 s each on one H200."]}